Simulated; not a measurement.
{"formula": "CaNi4Bi12", "space_group": "Im-3", "property": "optical response and colour of a metal", "method": {"name": "r²SCAN+rVV10", "program": "dft", "known_error": "In our tests on 21 metals, its reflectance near 633 nm missed the measured one by 4 percentage points in the median, but by 19 to 28 in copper, TiN and AuAl₂, and in an earlier test by 38 in VN."}, "notes": ["The spectrum is that of independent particles, without local fields or spin–orbit coupling. The free electrons' damping isn't calculated, but taken as 0.1 eV. The transitions between bands are smeared by 0.1 eV, and their lifetimes, which would smooth peaks and dips, are left out.", "A reflectance is a flat surface's at normal incidence, and the colour is that of its mirror reflection in daylight. They and ε are means over polarisations. The film is free-standing and has that mean ε, and the sunlight is AM1.5G. The sphere is far smaller than the wavelength, and a value for a range is a mean over photon energy. The dip is the lowest clear local minimum from 390 to 750 nm, and its place is only rough.", "The lowest plasmon is taken as the first energy at which ε₁ rises through zero with an ε₂ under 2, or under 5 if that zero is sharp. The strongest peak of energy loss can lie far higher. Over 8 eV ε₁ often grazes zero, so the plasmon can be many eV wide, and another zero could have counted. Its energy hasn't been tested against measurement."], "values": {"unscreened_plasma_energy_of_free_electrons_eV": 3.53, "lowest_plasmon_eV": 14.67, "interband_onset_eV": null, "reflectance_percent": {"450 nm": 58, "550 nm": 62, "633 nm": 63, "650 nm": 64}, "permittivity_at_633_nm": {"ε1": -7.8, "ε2": 25}, "dip_in_reflectance": {"wavelength_nm": 460, "reflectance_percent": 58}, "interband_ε2": {"0.5 eV": 105, "0.75 eV": 61, "1 eV": 54, "1.25 eV": 47, "1.5 eV": 35, "2 eV": 25, "3 eV": 19, "5 eV": 5.3}, "plasmonic_quality_−ε1/ε2_at_633_nm": 0.32, "colour_CIELAB": {"L*": 83, "a*": 1, "b*": 3, "C*": 3}, "sunlight_absorbed_by_an_opaque_piece_percent": 33, "daylight_through_a_10_nm_film_percent": 19, "absorption_of_a_small_sphere_in_water_um2_per_um3": {"400 to 700 nm": 12, "700 to 1350 nm": 3.5}, "mean_interband_ε2_from_800_to_2500_nm": 55}, "structure": {"cell": {"a": 9.607}, "sites": [["Ca", "2a", 0, 0, 0], ["Ni", "8c", 0.25, 0.25, 0.25], ["Bi", "24g", 0, 0.1634, 0.3306]], "relaxed_in": "r²SCAN+rVV10", "starting_structure": "a calculated one from the Alexandria database"}, "ground_state": {"method": "r²SCAN+rVV10", "program": "dft", "energy_above_hull_meV_per_atom": 17, "magnetic_order": "none"}, "notes_on_the_results": {"notes": ["With the transitions between bands, the lowest plasmon lies at 14.67 eV, where the mean ε₁ rises through zero and ε₂, with the free electrons' part, is 0.63.", "The mean ε₂ of the transitions between bands is already over 1 at 0.3 eV, the lowest energy that is looked at, so no onset is given. A clear window, in which it stays under 1 just above the plasmon, is looked for only where the plasmon lies under 5 eV.", "The absorption of a small sphere of it in water has no strong, clear peak between 0.5 and 5 eV, but rises to 92 μm² per μm³ by 5 eV. The sphere's plasmon needs ε₁ near −3.5 and a small ε₂."]}, "run_times": {"this_property": ["r²SCAN+rVV10 single point with independent-particle optics (17 atoms, 6×6×6 k-mesh, 280 bands, k·p interpolation between the k-points): 87 s on 16 vCPUs (Intel Xeon)."]}}